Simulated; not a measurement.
{"formula": "K3Ce2TmS6", "space_group": "C2/m", "property": "refractive index and optical absorption", "method": {"name": "r²SCAN+rVV10 by independent particles, moved to HSE06's gap, without excitons, local fields, phonons or spin–orbit coupling", "program": "our DFT code", "known_error": "We have no test on magnets or with 4f electrons held in the core, and in our tests on 54 other crystals with direct gaps over 1.2 eV, it missed the refractive index measured below the gap by 3% on average."}, "notes": ["Spin–orbit coupling, which is left out, splits a partly filled f shell, and may change the gap and this spectrum markedly.", "The onsets share the error of HSE06's gap. We have no test on such magnets, and in our tests on 44 magnetic insulators of 3d metals HSE06 missed the measured gap by 0.7 eV on average.", "The remaining notes are on the crystal's structure and ground state.", "Tm is calculated as trivalent, with its 4f electrons held in the core, so their moment and levels are left out. Its PAW file is pslibrary's, regenerated with an added f projector that was set by agreement with VASP.", "r²SCAN leaves the 4f electron of trivalent Ce at the Fermi level, which can make an insulator a metal. A partly filled 4f shell has several states in r²SCAN, and a calculation can end in one that is up to 0.1 eV per atom above the lowest. Tm's empty 4f level may really lie below the conduction band, and narrow the gap.", "r²SCAN+rVV10 can choose the wrong magnetic order, or give one to a crystal that really has none."], "caution": "Some of these results are doubtful; see the notes after them.", "values": {"refractive_index_at_long_wavelengths": 2.01, "electronic_permittivity": 4.02, "refractive_index_at_589_nm": 2.06, "refractive_index_at_589_nm_by_polarisation": {"perpendicular to the ab plane": 1.99, "at 30° from a": 2.1, "at 30° from b": 2.1}, "birefringence_at_long_wavelengths": 0.097, "birefringence_at_589_nm": 0.114, "abbe_number": 24, "onset_of_direct_absorption_at_1_per_μm_eV": 3.08, "onset_above_band_gap_eV": 0.07, "onset_of_direct_absorption_at_10_per_μm_eV": 5.46, "direct_absorption_at_589_nm_per_μm": 0, "efficiency_of_an_ideal_solar_cell_0.5_μm_thick_by_direct_absorption_percent": 3.3}, "structure": {"cell": {"a": 7.158, "b": 12.398, "c": 7.643, "beta": 108.22}, "sites": [["K", "2a", 0, 0, 0], ["K", "4g", 0, 0.3318, 0], ["Ce", "4h", 0, 0.1665, 0.5], ["Tm", "2d", 0, 0.5, 0.5], ["S", "4i", 0.2493, 0, 0.7069], ["S", "8j", 0.2289, 0.34, 0.7069]], "relaxed_in": "r²SCAN+rVV10", "starting_structure": "a calculated one from the Alexandria database"}, "ground_state": {"method": "r²SCAN+rVV10", "program": "our DFT code", "energy_above_hull_meV_per_atom": 9, "magnetic_order_without_the_4f_moments_of_Tm": "antiferromagnetic"}, "notes_on_the_results": {"notes": ["Every transition is moved up by 2.16 eV, which makes the least direct gap 3.02 eV, as in HSE06. That is also its band gap, to within 0.02 eV.", "The transition across r²SCAN+rVV10's least direct gap is weak: its Kane energy 2|p|²/m is 0.02 eV, as a mean over polarisations. The first transition at that point whose mean Kane energy is 1 eV or more lies 2.39 eV higher.", "Some polarisation reaches 1 per μm at 3.05 eV, but from 4.58 to 5.33 eV none does, and only at 5.38 eV do they all. The first polarisation lies at 33° from b and the last at 28° from c, 70° apart. In between, the strongest absorption falls back to 0.48 per μm, at 5.10 eV.", "Up to 10 eV, the mean ε₂, smoothed by 0.1 eV, has peaks of 0.29 at 3.3 eV, 5.6 at 6.5 eV and 7.3 at 8.9 eV.", "Sunlight (AM1.5G) offers 1.8 mA/cm² above the band gap of 3.01 eV, of which a film 500 nm thick on a mirror, with no reflection at its front, absorbs 1.3. With only the radiative loss of a perfect absorber with that gap, a film's efficiency would be 3.3%. That is as uncertain as the absorption near the edge.", "The shift exceeds the gap that it corrects, so the strength of the absorption near the edge is uncertain. Where that absorption is strong, the index is uncertain too, even at long wavelengths. In a magnet one shift for all transitions is crude, and those within an ion's own shell, which colour many such crystals, are missing. The 4f electrons of Tm are held in the core, so every transition from or to them is missing, and the real crystal can absorb light below these onsets. r²SCAN+rVV10 misplaces the f levels of Ce, so the transitions from or to them are unreliable.", "A weaker band lies below the main absorption, and the onset at 1 per μm may be either's.", "The remaining notes are on the crystal's structure and ground state.", "Beside the open 4f shell of trivalent Ce, the gap in r²SCAN+rVV10 usually opens at the 4f levels, and one of this size was typically a third of HSE06's in our tests."]}, "run_times": {"this_property": ["Our DFT code, HSE06 single point with band energies (24 atoms, 12 k-points, bands at 6 k-points, spin-polarised): 7.8 min on 32 vCPUs (AMD EPYC).", "Our DFT code, r²SCAN+rVV10 single point with independent-particle optics, 2 runs (24 atoms, 90 k-points, spin-polarised): 10 min (1 k-point for the optics, 95 empty bands) and 1.8 h (173 empty bands, k·p interpolation between the k-points) on 16 vCPUs (Intel Xeon).", "Together these used 35 vCPU-hours."]}}